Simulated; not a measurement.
{"formula": "CaAu2In5", "space_group": "Immm", "property": "relaxed structure and formation energy", "method": {"name": "r²SCAN", "program": "our DFT code", "known_error": "On alloys and other crystals with few anions or none in our tests, it missed measured formation enthalpies by 0.05 eV per atom and volumes by 1.5% on average. Its competing phases and elements may have used any of our builds. Put on one zero, their energies agreed within 0.13 meV per atom in nine of ten, but about one magnetic run in fifty ended in another state."}, "notes": ["A learned potential took the relaxation's first steps, and DFT finished it. No distortion of lower symmetry was looked for, except any that an order of spins or orbitals brings, so the crystal may be unstable against one.", "The values with spin–orbit coupling rest on a further run, with no atom moved. All the others leave it out. In our tests on six compounds, our DFT code and VASP differed by 0.01 eV per atom on average in the coupling's effect on the formation energy.", "The hull is built from a list of measured and predicted phases of these elements, in the same method. Most of those were relaxed by a learned potential and then loosely by DFT, which in a few left the potential's cell as it was.", "In our tests the cohesive energies of 22 transition metals missed by 0.4 eV per atom on average, and a compound carries its elements' errors in proportion.", "The states at the Fermi level are averaged over about 0.1 eV.", "A label such as In1 counts that element's sites, in the structure's order.", "The formation energy is relative to fcc Ca, fcc Au and tetragonal In.", "Our list of phases has no other structure of this formula, so none was compared."], "values": {"formation_energy_eV_per_atom": -0.376, "energy_above_hull_meV_per_atom": 70, "cohesive_energy_eV_per_atom": 2.99, "band_gap_eV": 0.0, "states_at_fermi_level_per_eV_per_atom": 0.3, "unenhanced_sommerfeld_coefficient_mJ_per_K2_per_mol_of_atoms": 0.71, "density_g_per_cm3": 8.71, "volume_Å3_per_atom": 24.02, "magnetic_order": "none", "formation_energy_with_spin_orbit_eV_per_atom": -0.387, "band_gap_with_spin_orbit_eV": 0.0, "states_at_fermi_level_with_spin_orbit_per_eV_per_atom": 0.31, "dimensions_of_bonding": 3, "is_polar": false, "nearest_neighbours_Å": {"Au–In": 2.73, "Ca–Au": 3.24}, "neighbours": {"Ca": "4 Au at 3.24 Å and 8 In at 3.73 Å", "Au": "7 In (2 at 2.73, 1 at 2.88 and 4 at 2.99 Å) and 2 Ca at 3.24 Å", "In1": "2 Au at 2.88 Å and 8 In at 3.11 Å", "In2": "3 Au (1 at 2.73 and 2 at 2.99 Å), 6 In at 3.11 to 3.22 Å and 2 Ca at 3.73 Å"}, "lowest_mixture_of_other_formulas": [{"formula": "AuIn2", "space_group": "Fm-3m", "share_of_atoms": 0.562, "formation_energy_eV_per_atom": -0.312, "structure_is_from": "the Materials Project"}, {"formula": "CaAuIn2", "space_group": "Cmcm", "share_of_atoms": 0.25, "formation_energy_eV_per_atom": -0.638, "structure_is_from": "the Materials Project"}, {"formula": "CaIn2", "space_group": "P6_3/mmc", "share_of_atoms": 0.188, "formation_energy_eV_per_atom": -0.594, "structure_is_from": "the Materials Project"}], "energy_above_that_mixture_meV_per_atom": 70}, "structure": {"cell": {"a": 4.34, "b": 8.382, "c": 10.566}, "sites": [["Ca", "2a", 0, 0, 0], ["Au", "4j", 0.5, 0, 0.2276], ["In", "2d", 0.5, 0, 0.5], ["In", "8l", 0, 0.19, 0.3519]], "relaxed_in": "r²SCAN", "before_relaxation": {"source": "a guess, made by putting other elements into a known structure and scaling its cell", "space_group": "Immm", "cell": {"a": 4.427, "b": 8.283, "c": 10.81}, "sites": [["Ca", "2a", 0, 0, 0], ["Au", "4j", 0.5, 0, 0.2412], ["In", "2d", 0.5, 0, 0.5], ["In", "8l", 0, 0.187, 0.3568]]}}, "notes_on_the_results": {"notes": ["No moments survive from a start with parallel spins."]}, "run_times": {"relaxation_and_ground_state": ["The learned potential PET-MAD, first guess at the structure, which DFT may not use (8 atoms): 11 s on 4 vCPUs (Intel Xeon).", "Our DFT code, r²SCAN single point, 4 runs (8 atoms): from 8 s (192 k-points, light settings) to 29 s (540 k-points) on 4 vCPUs (AMD EPYC), summing to 71 s.", "Our DFT code, r²SCAN relaxation, 2 runs (8 atoms, 4 steps): 9 s (288 k-points) and 17 s (540 k-points) on 16 vCPUs (AMD EPYC).", "Our DFT code, r²SCAN single point with band energies (8 atoms, 288 k-points, bands at 192 k-points): 14 s on 16 vCPUs (AMD EPYC).", "Our DFT code, r²SCAN single point with density of states (8 atoms, 135 k-points, 1,080-point k-mesh for the density of states): 12 s on 16 vCPUs (AMD EPYC).", "Our DFT code, r²SCAN+SOC single point with density of states (8 atoms, 135 k-points, 1,080-point k-mesh for the density of states): 23 s on 16 vCPUs (AMD EPYC).", "Together these used 25 vCPU-minutes."]}}